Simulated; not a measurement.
{"formula": "Sm(SeO3)Cl", "space_group": "Pnma", "property": "point defect", "of": {"defect": "C on O's site", "site": ["O", "4c", 0.2519, 0.25, 0.8145]}, "method": {"name": "HSE06 supercell at one k-point, with the atoms held where r²SCAN left them after a search in PBEsol, and corrected for its size", "program": "VASP 6.6.1, with our DFT code for the band gap and the permittivities, and pydefect 0.10.1 for the correction"}, "notes": ["The remaining notes are on the crystal's structure and ground state.", "Sm is calculated as trivalent, with its 4f electrons held in the core, so their moment and levels are left out. Its PAW file is pslibrary's, regenerated with an added f projector that was set by agreement with VASP.", "Sm's empty 4f level may really lie below the conduction band, and narrow the gap.", "The gap in r²SCAN is usually too narrow, unless a real 4f level lies inside it."], "caution": "Some of these results are doubtful; see the notes after them.", "values": {"host_band_gap_eV": 6.04, "stable_charges": null, "transition_levels": [{"charges": "+3/+2", "above_valence_band_eV": 0.82, "below_conduction_band_eV": 5.22}, {"charges": "+2/+1", "above_valence_band_eV": 1.96, "below_conduction_band_eV": 4.09}, {"charges": "+1/0", "above_valence_band_eV": 3.1, "below_conduction_band_eV": 2.94}, {"charges": "0/-2", "above_valence_band_eV": null, "below_conduction_band_eV": null}]}, "structure": {"cell": {"a": 7.38, "b": 7.104, "c": 8.974}, "sites": [["Sm", "4c", 0.1087, 0.25, 0.0382], ["Se", "4c", 0.213, 0.25, 0.6308], ["Cl", "4c", 0.4438, 0.25, 0.1823], ["O", "4c", 0.2519, 0.25, 0.8145], ["O", "8d", 0.143, 0.5754, 0.0688]], "relaxed_in": "r²SCAN", "starting_structure": "a calculated one from the Materials Project"}, "ground_state": {"method": "r²SCAN", "program": "our DFT code", "energy_above_hull_meV_per_atom": 0, "magnetic_order_without_4f_moments": "none"}, "notes_on_the_results": {"notes": ["Charges from +4 to −2 were calculated, in a supercell of 48 atoms whose images lie 10.2 Å apart. There, at one mean-value k-point, away from Γ, VASP relaxed 27 defect structures with PBEsol, and then, with r²SCAN, the best at each charge that the defect held. A relaxation stops, often at its first step in the second functional, once it is predicted to gain under 4 meV more in the first or 8 meV in the second, and that gain is counted. One that runs out of steps may have up to 50 meV left. The size correction (after Kumagai and Oba) uses a static permittivity of 7.7 to 9.0 by axis. Of two sites it is on the one that is lowest at a charge of −2, by 0.63 eV in PBEsol. Its other charges were started only there, and on another site its levels may differ.", "VASP then ran HSE06 on six of the defect's structures and on the perfect cell, with the atoms held. Those are the states that were stable in r²SCAN or might become so, and the hybrid hasn't tested any other charge. The valence-band top is the perfect cell's highest level, moved by r²SCAN's step from its k-point to the true top, and the gap of 6.0 eV is HSE06's by our DFT code. The 4f electrons of Sm are held in the core, so any band edge, level or trapping that they would bring is left out.", "The study in r²SCAN has these doubts. At a charge of −2, but for the move of the conduction-band bottom to HSE06's, electrons are bound hardly more deeply than in the perfect crystal, if at all, and may lie on the host. So that charge isn't counted. Whether a charge more negative than 0 is stable isn't known, since that turns on an energy that this method can't give. The hybrid ran only on its structures, so a level beside a charge of −2 isn't settled here either.", "As the Fermi level rises through the gap, the defect's charge seems to go from +3 to +2, then +1, then 0, then −2. (+3/+2) lies 0.82 eV above the valence-band top and 5.22 eV below the conduction-band bottom. (+2/+1) lies 1.96 eV above the valence-band top and 4.09 eV below the conduction-band bottom. (+1/0) lies 3.10 eV above the valence-band top and 2.94 eV below the conduction-band bottom. (0/−2) isn't settled, and came out 4.24 eV above the valence-band top and 1.80 eV below the conduction-band bottom. It takes more than one electron at once (negative U), and there the charge −1 lies 0.16 eV higher.", "Counting from the valence-band top, the study from r²SCAN's energies, in the same gap, has (+3/+2) at 0.82 eV; (+2/+1) at 1.97 eV; (+1/0) at 3.06 eV; (0/−2) at 4.06 eV. Not all of that study's levels are settled.", "At a charge of −2, it has 1 O at 1.29 Å and 1 Se at 1.85 Å, where O had 1 Se at 1.67 Å and 1 Sm at 2.27 Å (of which 1 Sm is now 2.60 Å away), and lies 1.0 Å off the site, and one Se atom has moved 1.0 Å off its site. At a charge of 0, it has 2 O at 1.24 Å, where O had 1 Se at 1.67 Å and 1 Sm at 2.27 Å (of which 1 Sm is now 3.41 Å away and 1 Se is now 2.01 Å away), and lies 2.0 Å off the site, and one O atom has moved 2.7 Å towards the defect's site. At a charge of +1, with one unpaired electron and 69% of the atoms' spin on one Se, it has 2 O at 1.24 Å, where O had 1 Se at 1.67 Å and 1 Sm at 2.27 Å (of which 1 Sm is now 3.46 Å away and 1 Se is now 2.05 Å away), and lies 2.1 Å off the site, and one O atom has moved 2.5 Å towards the defect's site. At a charge of +2, it has 2 O at 1.23 to 1.26 Å, where O had 1 Se at 1.67 Å and 1 Sm at 2.27 Å (of which 1 Sm is now 3.41 Å away and 1 Se is now 2.13 Å away), and lies 2.0 Å off the site, and one O atom has moved 2.5 Å towards the defect's site. At a charge of +3, with one unpaired electron and 63% of the atoms' spin on one Se, it has 2 O at 1.24 Å, where O had 1 Se at 1.67 Å and 1 Sm at 2.27 Å (of which 1 Sm is now 3.49 Å away and 1 Se is now 2.14 Å away), and lies 2.1 Å off the site, and one O atom has moved 2.3 Å towards the defect's site.", "At a charge of +3, HSE06 leaves a force of 0.9 eV/Å, net of any in the perfect cell, on an atom, so that state might gain up to some tenths of an eV by relaxing.", "At a charge of 0, +1, +2 and +3 it has moved so far that it is really an interstitial beside a vacancy. Only the nearest neighbours are listed, so longer bonds may be left out.", "In the study in r²SCAN, the last hole at a charge of +3 is bound hardly more deeply, if at all, than one that traps itself in the perfect crystal, which gains 0.77 eV with its self-interaction avoided. So it may belong or pass to the host, and that charge may not be stable. HSE06 often makes so wide a gap too narrow, by a few tenths of an eV or, in the widest, by over 2 eV, so levels may lie further from one edge or both than is given, and one just inside the true gap may be missed."], "on_the_method": {"known_error": "Only two deep acceptors' levels were checked, which were 0.06 and 0.13 eV deeper than measured."}}, "run_times": {"this_property": ["Our DFT code, r²SCAN single point (24 atoms, 24 k-points): 25 s on 4 vCPUs (Intel Xeon).", "Our DFT code, HSE06 single point with band energies (24 atoms, 3×3×3 k-mesh, bands at 3 k-points): 4.9 min on 16 vCPUs (Intel Xeon).", "Our DFT code, r²SCAN single point with band energies (24 atoms, 54 k-points, bands at 4 k-points): 47 s on 4 vCPUs (Intel Xeon).", "Our DFT code, r²SCAN DFPT Γ-point phonons, permittivity and Born charges with their ground state (24 atoms, 24 k-points, 32-point k-mesh for the field's response in a reduced basis): 9.6 min on 16 vCPUs (AMD EPYC).", "pydefect, finite-size charge corrections, 34 runs: 1 to 4 s each on 4 vCPUs (AMD EPYC), summing to 80 s.", "Its runs, timed or not, include those on the perfect crystal, and the semilocal search for the defect's structures."]}}